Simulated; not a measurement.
{"formula": "Ca10Ge16B6O51", "space_group": "Pba2", "property": "the band gap in LAK, TASK, mTASK or HLE17, semilocal stand-ins for a hybrid", "method": {"name": "a meta-GGA made for gaps, starting from the crystal as relaxed in r²SCAN", "program": "VASP 6.6.1", "settings": {"functional": "HLE17"}, "run_in": "HLE17", "in_general": "Each meta-GGA is self-consistent on the ground state's structure and magnetic order, without spin–orbit coupling. Against measured gaps, our mean signed errors for s–p semiconductors and for insulators over 4.5 eV were: TASK +0.1 and −0.5 eV, mTASK +0.4 and +0.5, LAK −0.2 and −2.4, HLE17 −0.3 and −1.7, and r²SCAN −0.6 and −2.5. All were low for oxides with empty d shells, and TASK averaged −0.7 in oxides and fluorides. VASP gives the levels, and our own scripts find the band edges. Any check in GPAW calls Libxc through a wrapper of our own for LAK and HLE17, and makes some of its PAW files afresh.", "caveats": ["HLE17's authors scaled its exchange and correlation empirically, partly to match semiconductors' measured band gaps, and this crystal may have been among those used."]}, "structure": {"cell": {"a": 15.12, "b": 26.385, "c": 4.721}, "sites": [["Ca", "4c", 0.0071, 0.0991, 0], ["Ca", "4c", 0.1159, 0.7957, 0.0122], ["Ca", "4c", 0.1384, 0.6462, 0.9993], ["Ca", "4c", 0.1466, 0.2234, 0.0136], ["Ca", "4c", 0.2451, 0.9244, 0.0307], ["Ge", "4c", 0.0091, 0.7155, 0.5129], ["Ge", "4c", 0.0412, 0.4224, 0.5204], ["Ge", "4c", 0.0808, 0.3461, 0.0206], ["Ge", "4c", 0.1073, 0.9941, 0.5119], ["Ge", "4c", 0.1468, 0.5252, 0.5167], ["Ge", "4c", 0.1887, 0.1296, 0.5192], ["Ge", "4c", 0.2154, 0.0493, 0.019], ["Ge", "4c", 0.215, 0.3231, 0.5248], ["B", "4c", 0.0197, 0.1781, 0.4808], ["B", "4c", 0.1236, 0.8811, 0.4903], ["B", "4c", 0.2006, 0.7228, 0.5509], ["O", "2a", 0, 0, 0.6757], ["O", "4c", 0.0022, 0.3822, 0.7898], ["O", "4c", 0.0058, 0.2283, 0.3249], ["O", "4c", 0.0173, 0.6681, 0.2546], ["O", "4c", 0.0251, 0.1812, 0.7741], ["O", "4c", 0.0499, 0.854, 0.3614], ["O", "4c", 0.0566, 0.5559, 0.3547], ["O", "4c", 0.0677, 0.2888, 0.7874], ["O", "4c", 0.103, 0.1583, 0.3313], ["O", "4c", 0.1065, 0.4699, 0.6842], ["O", "4c", 0.1114, 0.4008, 0.2497], ["O", "4c", 0.1109, 0.7183, 0.6966], ["O", "4c", 0.1117, 0.0411, 0.2482], ["O", "4c", 0.1162, 0.9348, 0.3444], ["O", "4c", 0.1289, 0.8821, 0.7835], ["O", "4c", 0.1449, 0.0914, 0.7883], ["O", "4c", 0.1471, 0.3015, 0.2518], ["O", "4c", 0.1767, 0.3638, 0.7899], ["O", "4c", 0.1845, 0.9938, 0.7897], ["O", "4c", 0.187, 0.5652, 0.7856], ["O", "4c", 0.2006, 0.7225, 0.2592], ["O", "4c", 0.2034, 0.8575, 0.3413], ["O", "4c", 0.2208, 0.5045, 0.2513], ["O", "4c", 0.239, 0.7698, 0.6969], ["O", "4c", 0.2455, 0.6034, 0.2514], ["O", "4c", 0.2477, 0.1783, 0.6942]], "relaxed_in": "r²SCAN", "starting_structure": "a measured one from the Crystallography Open Database"}, "values": {"band_gap_in_HLE17_in_eV": 3.67, "excess_of_the_least_direct_gap_over_the_band_gap_in_HLE17_in_eV": 0.08}, "notes_on_the_results": {"notes": ["Band gap in HLE17, by VASP, on the structure that r²SCAN gave: 3.67 eV, indirect, from the zone-boundary point k = (0, 0, 0.5) to Γ. The least direct gap is 3.75 eV, at Γ. Here k is in the reciprocal axes of the conventional cell.", "Band gap in r²SCAN itself, by our DFT code in the ground state: 3.81 eV, indirect, from the zone-boundary point k = (0, 0, 0.5) to Γ."]}, "run_times": {"this_calculation": ["VASP, HLE17 ground state and band-edge search (166 atoms, 8 k-points): 6.3 h on 60 vCPUs (Intel Xeon)."]}}